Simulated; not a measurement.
{"formula": "SrInGa", "space_group": "Imm2", "property": "electric field gradients and quadrupole couplings", "method": {"name": "r²SCAN", "program": "dft", "known_error": "In our tests on 74 crystals, 83 quadrupole couplings of various elements lay typically 10% from the measured ones, and within 25% four times in five, though small ones can be far off."}, "notes": ["The gradients are for atoms at rest. Vzz is the tensor's principal value of largest size. A coupling is the size of eQVzz/h, for the isotope's tabulated quadrupole moment Q (Stone, IAEA, INDC(NDS)-0833, 2021). A site's number counts its element's sites in the structure's order.", "Spin–orbit coupling is left out, which can move the gradients at and beside In. In our tests it moved some heavy elements' by next to nothing, and Bi's in Bi₂Se₃ by over half."], "caution": "Some of these results are doubtful; see the notes after them.", "structure": {"cell": {"a": 4.931, "b": 7.996, "c": 8.134}, "sites": [["Sr", "2a", 0, 0, 0], ["Sr", "2b", 0, 0.5, 0.0876], ["In", "4d", 0, 0.1939, 0.3855], ["Ga", "4d", 0, 0.3262, 0.7079]], "relaxed_in": "r²SCAN", "starting_structure": "a calculated one from the Alexandria database"}, "values": {"sites": {"Sr1": {"Vzz_1e21_V_per_m2": 2.77, "asymmetry": 0.1, "isotope": "87Sr", "quadrupole_coupling_size_MHz": 20.4, "highest_NQR_line_MHz": 3.4}, "Sr2": {"Vzz_1e21_V_per_m2": 1.01, "asymmetry": 0.02, "isotope": "87Sr", "quadrupole_coupling_size_MHz": 7.45, "highest_NQR_line_MHz": 1.24}, "In": {"Vzz_1e21_V_per_m2": -2.37, "asymmetry": 0.5, "isotope": "115In", "quadrupole_coupling_size_MHz": 44.2, "highest_NQR_line_MHz": 7.22}, "Ga": {"Vzz_1e21_V_per_m2": -1.31, "asymmetry": 0.3, "Vzz_axis": "at 75° to its shortest bond (to Ga)", "isotope": "69Ga", "quadrupole_coupling_size_MHz": 5.43, "highest_NQR_line_MHz": 2.76}}}, "ground_state": {"method": "r²SCAN", "program": "dft", "energy_above_hull_meV_per_atom": 56, "magnetic_order": "none"}, "notes_on_the_results": {"notes": ["By Löwdin's projections, Ga's p orbital along the axis of Vzz holds 0.76 electrons, and the two across it 0.71 each on average. These counts move charge from anions to cations, so they compare only between sites with like neighbours, and to about 0.03 electron. In our tests an imbalance of under 0.2 electron followed the gradient poorly.", "At Sr1, Sr2 and In, a coarser mesh of k-points may change the gradient by up to a quarter, or by 0.04 × 10²¹ V/m² where it is small."]}, "run_times": {"this_property": ["r²SCAN single point with electric field gradients, 2 runs (6 atoms): 11 s (1,215 k-points) and 22 s (2,560 k-points) on 16 vCPUs (AMD EPYC).", "r²SCAN single point (6 atoms, 576 k-points): 29 s on 4 vCPUs (AMD EPYC).", "Together these used 11 vCPU-minutes."]}}